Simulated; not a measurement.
{"formula": "CaLaAl3O7", "space_group": "Cmm2", "property": "piezoelectric response", "method": {"name": "r²SCAN, from the Berry phases and stresses of strained cells, the Born charges and the vibrations at Γ, at 0 K", "program": "dft", "known_error": "In our tests of r²SCAN on three crystals like wurtzite, d₃₃ was 2 to 20% from the measured one, and a soft crystal's coefficients, or those whose electrons' and atoms' parts largely cancel, can be much further off."}, "notes": ["The coefficients are the independent ones of one domain, in Voigt's notation, with x along a and y in the plane of a and b. e is for a held strain, and d for a free crystal. Both change sign in the inverted crystal.", "The remaining notes are on the crystal's structure and ground state.", "The gap in r²SCAN is typically 20 to 30% too narrow, by our tests."], "caution": "Some of these results are doubtful; see the notes after them.", "values": {"largest_longitudinal_e_C_per_m2": 0.42, "largest_longitudinal_d_pC_per_N": 4.6, "largest_shear_d_pC_per_N": 12.3, "size_of_hydrostatic_d_pC_per_N": 0.2, "largest_longitudinal_g_mV_m_per_N": 40.7, "largest_thickness_coupling_k2_percent": 0.7, "largest_shear_thickness_coupling_k2_percent": 5.1, "largest_clamped_film_e31f_C_per_m2": 0.69, "largest_harvesting_figure_GPa": 4.3, "e_C_per_m2": {"e15": 0.26, "e24": -0.58, "e31": 0.01, "e32": 0.04, "e33": 0.04}, "d_pC_per_N": {"d15": 5.8, "d24": -12.3, "d31": -0.1, "d32": 0.1, "d33": 0.2}, "elastic_constants_GPa": {"C11": 215, "C12": 69.2, "C13": 64.1, "C22": 247, "C23": 79.1, "C33": 200, "C44": 47.2, "C55": 45.2, "C66": 59.1}}, "structure": {"cell": {"a": 10.894, "b": 11.169, "c": 5.151}, "sites": [["Ca", "4d", 0.1588, 0, 0], ["La", "4e", 0, 0.3353, 0.0237], ["Al", "4c", 0.25, 0.25, 0.5251], ["Al", "4d", 0.3523, 0, 0.5559], ["Al", "4e", 0, 0.1396, 0.4767], ["O", "2a", 0, 0, 0.3288], ["O", "2b", 0, 0.5, 0.6917], ["O", "4d", 0.3586, 0, 0.2191], ["O", "4e", 0, 0.1406, 0.813], ["O", "8f", 0.1238, 0.2151, 0.3284], ["O", "8f", 0.2126, 0.3755, 0.7154]], "relaxed_in": "r²SCAN", "starting_structure": "a calculated one from the Alexandria database"}, "ground_state": {"method": "r²SCAN", "program": "dft", "energy_above_hull_meV_per_atom": 13, "magnetic_order": "none"}, "notes_on_the_results": {"notes": ["The longitudinal e is largest in size along (x, y, z) = (0.00, 0.82, 0.57), at −0.42 C/m². Of that, −0.03 comes from the electrons with the atoms held, and −0.39 from the atoms' shifts, to which the vibration at 119 cm⁻¹ (35% O, 31% La, 20% Ca and 14% Al, by kinetic energy) gives −0.44.", "A plate's most nearly longitudinal thickness vibration has a coupling k² of up to 0.7%, with the plate's normal along (x, y, z) = (0.00, 0.75, 0.66). Along it, the static permittivity with the cell held is 12.0, and the stiffness against stretching is 202 GPa. A shear thickness vibration's k² is up to 5.1%, with the normal along b. Its motion is along (x, y, z) = (0.00, 0.00, 1.00), with an e of 0.58 C/m² in size and a stiffness at zero field of 47.2 GPa. The static permittivity along that normal is 14.9.", "In a film that its substrate holds in the plane, the transverse coefficient e₃₁,f, which is the charge on its faces for a stretch in the plane, is up to 0.69 C/m² in size, with the film's normal along (x, y, z) = (0.00, 0.84, 0.55). With that normal, e₃₁,f is +0.69 C/m² for a stretch along (x, y, z) = (0.00, −0.55, 0.84), against +0.15 for one across that. Of the +0.69, +0.02 comes from the electrons with the atoms held, and +0.67 from the atoms' shifts, which follow the vibration at 119 cm⁻¹ (35% O, 31% La, 20% Ca and 14% Al, by kinetic energy). The harvesting figure e₃₁,f²/ε is up to 4.3 GPa, with the normal along (x, y, z) = (0.00, 0.80, 0.60), where the film's relative permittivity is 12.6.", "In size, the largest longitudinal d is 4.6 pC/N, along (x, y, z) = (0.00, 0.82, 0.57). The largest voltage coefficient g of a plate with electrodes on its faces, which is d over the free crystal's permittivity, both along its normal, is 40.7 mV m/N, along (x, y, z) = (0.00, 0.76, 0.65). The largest shear coefficient of any cut is 12.3 pC/N in size, with the field along b, and the shear in a plane that contains the field. The hydrostatic coefficient, which is the polarisation that an equal pressure on all sides gives, is 0.2 pC/N in size. For a field along the polar axis, in whichever sense gives the larger result, the least of the three principal strain coefficients is −0.1 pC/N. That is no further from zero than its error of 0.8 pC/N, so its sign isn't settled."]}, "run_times": {"this_property": ["r²SCAN DFPT Γ-point phonons, permittivity and Born charges with their ground state (24 atoms, 32 k-points, further k-points of its own for the field's response): 1.9 min on 16 vCPUs (Intel Xeon).", "r²SCAN single point with Berry-phase polarisation (24 atoms, 80 k-points): 43 s on 4 vCPUs (Intel Xeon).", "r²SCAN single point with Berry-phase polarisation, 6 runs (24 atoms, 80 k-points): 8 to 18 s each on 16 vCPUs, summing to 67 s.", "Together these used 51 vCPU-minutes."]}}